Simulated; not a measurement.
{"formula": "Ba2DySbO6", "space_group": "Fm-3m", "property": "Bader charges", "method": {"name": "r²SCAN, with Bader's analysis of the density", "program": "our DFT code", "known_error": "In our tests on ten compounds of lanthanides with 4f in the core, our DFT code's charge on the lanthanide was 0.03 to 0.08 e higher than VASP's, and no other element's differed by more."}, "notes": ["A Bader charge is not an oxidation state: in a salt it's usually smaller, and in an alloy it also counts how the atoms share the space.", "Our own script averages the atoms' charges, and gives any maximum of the density on a bond between two like atoms of a non-metal or metalloid to those atoms.", "The values leave out spin–orbit coupling.", "The remaining notes are on the crystal's structure and ground state.", "Dy is calculated as trivalent, with its 4f electrons held in the core, so their moment and levels are left out. Its PAW file is pslibrary's, regenerated with an added f projector that was set by agreement with VASP.", "The gap in r²SCAN is usually too narrow, but the 4f levels that are left out, above all Pr's and Tb's, can really lie inside a wide gap, and make the real one narrower still.", "The ground state's values with spin–orbit coupling are our DFT code's without it, plus the changes that VASP finds in r²SCAN, since our DFT code can't add it with our PAW files that hold 4f electrons in the core."], "values": {"mean_charges_e": {"Ba": 1.59, "Dy": 2.17, "Sb": 3.05, "O": -1.4}, "mean_basin_volumes_Å3": {"Ba": 22.8, "Dy": 12.7, "Sb": 8.7, "O": 13.8}}, "structure": {"cell": {"a": 8.434}, "sites": [["Ba", "8c", 0.25, 0.25, 0.25], ["Dy", "4a", 0, 0, 0], ["Sb", "4b", 0.5, 0.5, 0.5], ["O", "24e", 0.2639, 0, 0]], "relaxed_in": "r²SCAN", "starting_structure": "a measured one from the Crystallography Open Database"}, "ground_state": {"method": "r²SCAN", "program": "our DFT code", "energy_above_hull_meV_per_atom": 0, "magnetic_order_without_4f_moments": "none"}, "run_times": {"this_property": ["Our DFT code, r²SCAN single point with Bader charges (10 atoms, 7×7×7 k-mesh): 10 s on 4 vCPUs (AMD EPYC)."]}}